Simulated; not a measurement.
{"formula": "CuBr", "space_group": "F-43m", "property": "relaxed structure and ground state", "method": {"name": "optB86b-vdW", "program": "VASP 6.6.1", "in_general": "The crystal is relaxed with density functional theory in VASP, a plane-wave PAW code, using optB86b-vdW, a nonlocal van der Waals functional, with spin. DFT starts from a learned potential's guess (PET-MAD or PET-OMat) where that lies near the starting structure, and from the starting structure too where the guess goes far. A few collinear magnetic orders are tried wherever a moment survives, and the relaxation keeps the starting symmetry unless such an order lowers it. All this is at 0 K, for perfectly ordered crystals, without zero-point energy, spin–orbit coupling or a Hubbard U. VASP gives the energies, forces and stresses, and our own optimiser moves the atoms and the cell, with the stress corrected for the finite cutoff."}, "structure": {"cell": {"a": 5.664}, "sites": [["Cu", "4a", 0, 0, 0], ["Br", "4c", 0.25, 0.25, 0.25]], "relaxed_in": "optB86b-vdW", "starting_structure": "a measured one from the Crystallography Open Database", "before_relaxation": {"space_group": "F-43m", "cell": {"a": 5.695}, "sites": [["Cu", "4a", 0, 0, 0], ["Br", "4c", 0.25, 0.25, 0.25]]}}, "values": {"volume_Å3_per_atom": 22.71, "density_g_per_cm3": 5.24, "formation_energy_eV_per_atom": -0.224, "band_gap_eV": 0.44, "least_direct_gap_eV": 0.44, "magnetic_order": "none"}, "measured": ["Measured at an unlisted temperature: a = 5.695 Å (Hull and Keen, Physical Review B, 1994; COD 9013929). The relaxed volume is 1.6% smaller."], "notes_on_the_results": {"notes": ["Relaxed CuBr: space group F-43m, 2 atoms in the primitive cell, 22.71 Å³ per atom, 5.24 g/cm³", "Neighbours: Cu has 4 Br at 2.45 Å [CuBr₄ tetrahedron]. Br has 4 Cu at 2.45 Å.", "Formation energy: −0.224 eV per atom, from fcc Cu (space group Fm-3m) and solid Br₂ (space group Cmce).", "Magnetism: no moments. No lower state came from starting with parallel or opposed spins.", "Band gap (optB86b-vdW): 0.44 eV, direct, at Γ."]}, "run_times": {"this_calculation": ["VASP, optB86b-vdW single point, 5 runs: from 7 s (2 atoms, 6×6×6 k-mesh, light settings) to 22 s (4 atoms, 108 k-points, spin-polarised, light settings) on 16 vCPUs, summing to 62 s.", "The learned potential PET-OMat, finite-difference Hessian to precondition DFT's relaxation (2 atoms): 11 s on 4 vCPUs (AMD EPYC).", "VASP, optB86b-vdW relaxation (2 atoms, 6×6×6 k-mesh, 3 steps): 22 s on 16 vCPUs (AMD EPYC).", "VASP, optB86b-vdW single point with band energies (2 atoms, 432 k-points, bands at 98 k-points): 92 s on 16 vCPUs (AMD EPYC).", "Together these used 48 vCPU-minutes."]}}